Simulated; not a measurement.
{"formula": "PbZrO3", "space_group": "Pba2", "property": "electronic permittivity and Born charges", "method": {"name": "HSE06 perturbation theory, with the ions held, on the structure from r²SCAN", "program": "dft", "known_error": "In our tests of HSE06 on 19 crystals without moments, the electronic permittivity was typically 2% from the measured one, and at worst 35% too low."}, "notes": ["The indices and the reflectance, at normal incidence, hold well below the gap and above the vibrations, and the polarisability is by Clausius and Mossotti's relation. A single permittivity is a mean over directions, and the single index and the reflectance follow from the mean electronic permittivity. The principal indices are listed lowest first, and the birefringence is their spread.", "Tensors have x along a and y in the plane of a and b, and a Born tensor is that of the atom at its site's listed position, with a row for each direction of the field. An element's sites are numbered in the structure's order.", "The structure's stability wasn't tested in HSE06.", "The values leave out spin–orbit coupling.", "The remaining notes are on the crystal's structure and ground state.", "The gap in r²SCAN is typically 20 to 30% too narrow, by our tests.", "With spin–orbit coupling a gap in r²SCAN is usually too narrow, so it needn't be nearer the real one than the gap without."], "caution": "Some of these results are doubtful; see the notes after them.", "values": {"electronic_permittivity": 5.11, "refractive_index": 2.26, "principal_refractive_indices": [2.248, 2.254, 2.277], "birefringence": 0.029, "reflectance_below_the_gap": 0.149, "electronic_polarisability_Å3_per_formula_unit": 10.1, "electronic_permittivity_tensor": [[5.05, 0, 0], [0, 5.18, 0], [0, 0, 5.08]], "born_charges_e": [{"site": "Pb", "mean": 3.31, "tensor": [[3.28, 0.16, -0.07], [0.1, 3.36, -0.08], [-0.04, -0.1, 3.29]]}, {"site": "Zr", "mean": 5.68, "tensor": [[5.61, 0, 0.22], [0.15, 5.83, -0.17], [0.04, 0.02, 5.59]]}, {"site": "O1", "mean": -3.07, "tensor": [[-3.12, 0.89, 0], [0.76, -3.65, 0], [0, 0, -2.42]]}, {"site": "O2", "mean": -3.02, "tensor": [[-3.77, 1.54, 0], [1.56, -3.62, 0], [0, 0, -1.67]]}, {"site": "O3", "mean": -2.95, "tensor": [[-2.94, -0.98, 0.06], [-0.94, -3.43, -0.38], [0.12, -0.38, -2.48]]}, {"site": "O4", "mean": -2.99, "tensor": [[-2.5, 0.25, 0.3], [0.12, -2.13, 0.13], [0.32, 0.13, -4.35]]}]}, "measured": ["Measured on PbZrO3 (Pbam): electronic permittivity 4.8.", "Measured on PbZrO3 (Pbam): refractive index 2.16 (at 589 nm, least principal value)."], "structure": {"cell": {"a": 5.948, "b": 11.8, "c": 4.185}, "sites": [["Pb", "4c", 0.1912, 0.1344, 0], ["Zr", "4c", 0.2386, 0.3781, 0.4515], ["O", "2a", 0, 0, 0.3893], ["O", "2b", 0, 0.5, 0.4171], ["O", "4c", 0.0307, 0.2394, 0.4129], ["O", "4c", 0.2162, 0.8655, 0.9325]], "relaxed_in": "r²SCAN", "starting_structure": "a calculated one from the Materials Project"}, "ground_state": {"method": "r²SCAN", "program": "dft", "energy_above_hull_meV_per_atom": 37, "magnetic_order": "none"}, "notes_on_the_results": {"notes": ["Those differ slightly, which adds to the error of any difference between the runs, and can by itself fail a check.", "The field's k-mesh was a little too coarse. So HSE06's response is corrected by two thirds of the change that r²SCAN shows from that mesh to a converged one, since HSE06's electronic permittivity changed by about that share in our tests. Uncorrected, the mean electronic permittivity is 4.97.", "The remaining notes are on the crystal's structure and ground state.", "The crystal's relaxation began in space group Pba2 with 40 atoms in the primitive cell, and ended within 0.03 Å of a smaller cell in that group."]}, "run_times": {"this_property": ["HSE06 single point (20 atoms, 8 k-points): 17 s on 16 vCPUs (AMD EPYC).", "HSE06 DFPT permittivity and Born charges with their ground state (20 atoms, 8 k-points): 8.7 min on 16 vCPUs (AMD EPYC).", "r²SCAN DFPT permittivity and Born charges with their ground state (20 atoms, 8 k-points): 2.2 min on 4 vCPUs (AMD EPYC).", "r²SCAN DFPT permittivity and Born charges with their ground state (20 atoms, 32 k-points, further k-points of its own for the field's response): 15 s on 16 vCPUs (AMD EPYC).", "Together these used 2.6 vCPU-hours."]}}